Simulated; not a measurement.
{"formula": "Sc3TiGa4", "space_group": "Pmma", "property": "electric field gradients and quadrupole couplings", "method": {"name": "r²SCAN", "program": "dft", "known_error": "In our tests on 74 crystals, none a known magnet or with a U, 83 quadrupole couplings lay typically 10% from the measured ones, but small ones can be far off, and in four salts with nearly degenerate d orbitals Fe's Mössbauer splittings were mostly 1.6 to 3 times too large."}, "notes": ["The gradients are for atoms at rest. Vzz is the tensor's principal value of largest size. A coupling is the size of eQVzz/h, for the isotope's tabulated quadrupole moment Q (Stone, IAEA, INDC(NDS)-0833, 2021). A site's number counts its element's sites in the structure's order.", "The gradients are those of the magnetic state, whose order, uneven filling of the orbitals or slight distortion can give a site a gradient or an asymmetry that the structure's symmetry forbids. Where it makes a site's atoms differ, the largest is given. An NQR line leaves out the hyperfine field of that order, which would split it.", "The remaining notes are on the crystal's structure and ground state.", "r²SCAN can give a metal moments that are too large, or that the real one lacks, and can choose the wrong order."], "caution": "Some of these results are doubtful; see the notes after them.", "values": {"sites": {"Sc1": {"Vzz_1e21_V_per_m2": -1.79, "asymmetry": 0.63, "isotope": "45Sc", "quadrupole_coupling_size_MHz": 9.53, "highest_NQR_line_MHz": 1.96}, "Sc2": {"Vzz_1e21_V_per_m2": -1.54, "asymmetry": 0.03, "isotope": "45Sc", "quadrupole_coupling_size_MHz": 8.21, "highest_NQR_line_MHz": 1.76}, "Sc3": {"Vzz_1e21_V_per_m2": 0.26, "asymmetry": 0.59, "isotope": "45Sc", "quadrupole_coupling_size_MHz": 1.41, "highest_NQR_line_MHz": 0.29}, "Ti": {"Vzz_1e21_V_per_m2": 1.27, "asymmetry": 0.89, "isotope": "49Ti", "quadrupole_coupling_size_MHz": 7.57, "highest_NQR_line_MHz": 1.48}, "Ga1": {"Vzz_1e21_V_per_m2": -8.4, "asymmetry": 0.34, "Vzz_axis": "at 47° to its shortest bond (to Ti)", "isotope": "69Ga", "quadrupole_coupling_size_MHz": 34.7, "highest_NQR_line_MHz": 17.7}, "Ga2": {"Vzz_1e21_V_per_m2": 3.67, "asymmetry": 0.83, "Vzz_axis": "towards a neighbouring Ga", "isotope": "69Ga", "quadrupole_coupling_size_MHz": 15.2, "highest_NQR_line_MHz": 8.41}}}, "structure": {"cell": {"a": 9.521, "b": 6.125, "c": 4.907}, "sites": [["Sc", "2a", 0, 0, 0], ["Sc", "2e", 0.25, 0, 0.3905], ["Sc", "2f", 0.25, 0.5, 0.3726], ["Ti", "2b", 0, 0.5, 0], ["Ga", "4h", 0, 0.2616, 0.5], ["Ga", "4k", 0.25, 0.2613, 0.8698]], "relaxed_in": "r²SCAN", "starting_structure": "a calculated one from the Alexandria database"}, "ground_state": {"method": "r²SCAN", "program": "dft", "energy_above_hull_meV_per_atom": 71, "magnetic_order": "ferromagnetic"}, "notes_on_the_results": {"notes": ["By Löwdin's projections, Ga1's p orbital along the axis of Vzz holds 1.00 electrons, and the two across it 0.75 each on average; Ga2's p orbital along the axis of Vzz holds 0.78 electrons, and the two across it 0.87 each on average. These counts move charge from anions to cations, so they compare only between sites with like neighbours, and to about 0.03 electron. In our tests such counts followed large changes of a gradient, but not always those of about 10%.", "At Sc1, Sc2, Sc3 and Ti, a coarser mesh of k-points may change the gradient by up to a quarter, or by 0.04 × 10²¹ V/m² where it is small.", "Where the asymmetry is near 1, Vzz's sign and axis say little."]}, "run_times": {"this_property": ["r²SCAN single point with electric field gradients, 2 runs (16 atoms, spin-polarised): 49 s (320 k-points) and 61 s (640 k-points) on 16 vCPUs (AMD EPYC).", "r²SCAN single point (16 atoms, 336 k-points, spin-polarised): 59 s on 16 vCPUs (AMD EPYC).", "Together these used 45 vCPU-minutes."]}}